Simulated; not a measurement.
{"formula": "RbNaAgF6", "space_group": "C2", "property": "effective masses", "method": {"name": "r²SCAN without spin–orbit coupling or phonons, as the bare bands' conductivity masses, averaged over each edge's carriers at 300 K", "program": "The DFT code and BoltzTraP2 26.3.1"}, "notes": ["A carrier's mass is the harmonic mean over directions.", "The distance to the next band is the least at one k-point, among the states within 0.1 eV of the edge.", "A density-of-states mass is that of one band with both spins which would hold as many carriers.", "The moments are held in their order, which a real crystal may have lost at 300 K. Another order, even of nearly the same energy, can halve or double a heavy mass.", "Values are capped at 50 mₑ. A heavier mass is only rough, and the interpolation's noise can make it far too light.", "Coordinates of k are in the reciprocal axes of the conventional cell.", "The remaining notes are on the crystal's structure and ground state.", "r²SCAN can choose the wrong magnetic order, or give one to a crystal that really has none."], "caution": "Some of these results are doubtful; see the notes after them.", "structure": {"cell": {"a": 5.872, "b": 9.614, "c": 5.929, "beta": 91.28}, "sites": [["Rb", "2a", 0, 0, 0], ["Na", "2b", 0, 0.6758, 0.5], ["Ag", "2b", 0, 0.3322, 0.5], ["F", "4c", 0.1391, 0.4774, 0.6792], ["F", "4c", 0.1545, 0.1926, 0.6795], ["F", "4c", 0.217, 0.821, 0.7092]], "relaxed_in": "r²SCAN", "starting_structure": "a calculated one from the Alexandria database"}, "values": {"electron_mass_mₑ": 42, "electron_masses_by_direction_mₑ": {"at 2° from [101]": 17, "along b": "over 50", "at 2° from [10−1]": "over 50"}, "electron_density_of_states_mass_mₑ": 16, "effective_density_of_conduction_states_at_300_K_per_cm3": 1.7e+21, "conduction_bottom_at": "zone-boundary point k = (0, 1, 0.5)", "distance_to_the_next_conduction_band_of_its_spin_eV": "over 5", "distance_to_the_conduction_bottom_of_the_other_spin_eV": 0.32, "hole_mass_mₑ": 41, "hole_masses_by_direction_mₑ": {"at 10° from [10−1]": 26, "along b": "over 50", "at 11° from [101]": "over 50"}, "hole_density_of_states_mass_mₑ": 15, "effective_density_of_valence_states_at_300_K_per_cm3": 1.4e+21, "valence_top_at": "Γ", "distance_to_the_next_valence_band_of_its_spin_eV": 1.16, "distance_to_the_valence_top_of_the_other_spin_eV": 1.01}, "ground_state": {"method": "r²SCAN", "program": "dft", "energy_above_hull_meV_per_atom": 30, "magnetic_order": "ferromagnetic", "kind_of_order_is_decided_in_this_method": false}, "notes_on_the_results": {"notes": ["Electrons, whose edge lies at the zone-boundary point k = (0, 1, 0.5): 16.8 mₑ at 2° from [101], 110 along b and 300 at 2° from [10−1], with a harmonic mean of 41.7. Their density-of-states mass, that of one band with both spins which would hold as many carriers as all their valleys do, is 16.5 mₑ. At the edge's own wavevector, the next band of its spin lies 8.24 eV higher. Among the states within 0.1 eV of the edge, that vertical distance falls to about 5.54 eV. The other spin's edge lies about 0.32 eV higher.", "Holes, whose edge lies at Γ: 25.6 mₑ at 10° from [10−1], 50.0 along b and 73 at 11° from [101], with a harmonic mean of 41.2. Their density-of-states mass, that of one band with both spins which would hold as many carriers as all their valleys do, is 14.7 mₑ. At the edge's own wavevector, the next band of its spin lies 1.29 eV lower. Among the states within 0.1 eV of the edge, that vertical distance falls to about 1.16 eV. The other spin's edge lies about 1.01 eV lower.", "The gap of these bands, 0.71 eV, is well under HSE06's, 2.22, so their edges may be other states than the real ones, or have other shapes.", "The remaining notes are on the crystal's structure and ground state.", "The magnetic order is undecided, since the lowest states are too close to rank with confidence.", "Without a U, the gap in r²SCAN of a compound with moments on an open d shell can be several times too narrow."], "on_the_method": {"known_error": "We have no test on magnets or on bands as narrow as its electrons' and holes', whose masses depend strongly on the functional, and whose real carriers often hop as small polarons."}}, "run_times": {"this_property": ["r²SCAN single point with band energies, 5 runs (9 atoms, 240 k-points, spin-polarised): from 15 s (bands at 1 k-point) to 53 s (bands at 320 k-points) on 16 vCPUs (Intel Xeon), summing to 2.5 min.", "BoltzTraP2, band interpolation and Boltzmann transport (9 atoms, 4 bands, 90 irreducible k-points): 4 s on 4 vCPUs (AMD EPYC).", "Together these used 40 vCPU-minutes."]}}